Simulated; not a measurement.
{"formula": "TlHgSbTe3", "space_group": "Cmc2_1", "property": "orbital make-up of the electronic states", "method": {"name": "r²SCAN+rVV10, with Löwdin's projections of the states", "program": "our DFT code", "known_error": "In our tests on 61 crystals, our DFT code and VASP agreed within 0.05 eV on a centre and 1 point on a share nine times in ten, but another choice of orbitals often changes a share by 10 to 60% of itself, and typically moves a centre by 0.1 eV, or by 0.3 for an early metal's d and 0.7 for a metal's p."}, "notes": ["Our DFT code projects the states on free atoms' orbitals, made orthogonal by Löwdin's method, and our own script averages over energy, so counts and shares are approximate.", "A shell's centre is the mean energy of the middle 80% of its filled states, over all its element's atoms, and its marks are the means around their 10% and 90% points. Its count includes its share of the bonds, so a formally empty shell has one too.", "Energies are from the valence-band top, and states are counted down to −17 eV. A shell may have gaps between its marks, so its centre is a mean and needn't be a level. Weight in a distant band can pull a mark far out, and the centre too.", "The shares of the highest filled and the lowest empty state are means over any states that are degenerate with them. Those within 0.3 eV can differ, since a flatter band nearby can outweigh that state.", "The rest of the states lies in shells that aren't named, such as most elements' outer s, or in no orbital, as between the atoms. Most metals' empty p shells aren't projected on, so their neighbours' counts and shares take in part of that weight.", "The remaining notes are on the crystal's structure and ground state.", "The ground state's two gaps alone don't show whether spin–orbit coupling has inverted the bands.", "Without spin–orbit coupling, a narrow gap in r²SCAN+rVV10 of a compound of Sb, Te, Hg or Tl can be too wide as well as too narrow.", "With spin–orbit coupling a gap in r²SCAN+rVV10 is usually too narrow, unless the bands are inverted, so it needn't be nearer the real one than the gap without."], "structure": {"cell": {"a": 4.493, "b": 14.68, "c": 11.668}, "sites": [["Tl", "4a", 0, 0.2415, 0], ["Hg", "4a", 0, 0.4532, 0.4807], ["Sb", "4a", 0, 0.0119, 0.7261], ["Te", "4a", 0, 0.0786, 0.4895], ["Te", "4a", 0, 0.351, 0.2788], ["Te", "4a", 0, 0.3644, 0.694]], "relaxed_in": "r²SCAN+rVV10", "starting_structure": "a calculated one, made by putting other elements into a structure from the Materials Project or the Crystallography Open Database and relaxing it with the learned potential PET-OMat"}, "values": {"filled_shells": {"Tl 6s": {"electrons_per_atom": 1.9, "centre_eV": -5.16, "lower_mark_eV": -6.7, "upper_mark_eV": -1.7}, "Tl 6p": {"electrons_per_atom": 1.2, "centre_eV": null, "lower_mark_eV": null, "upper_mark_eV": -1.1}, "Hg 5d": {"electrons_per_atom": 9.9, "centre_eV": -7.22, "lower_mark_eV": -7.6, "upper_mark_eV": -6.6}, "Sb 5s": {"electrons_per_atom": 1.9, "centre_eV": -8.87, "lower_mark_eV": -12.3, "upper_mark_eV": -2.3}, "Sb 5p": {"electrons_per_atom": 2.7, "centre_eV": null, "lower_mark_eV": null, "upper_mark_eV": -1.8}, "Te 5s": {"electrons_per_atom": 1.9, "centre_eV": -10.98, "lower_mark_eV": -12.3, "upper_mark_eV": -6.7}, "Te 5p": {"electrons_per_atom": 4.4, "centre_eV": -2.34, "lower_mark_eV": -5.8, "upper_mark_eV": -0.7}}, "shares_within_0.3_eV_of_the_valence_band_top_percent": {"Te 5p": 79, "Sb 5s": 11, "Sb 5p": 3, "Tl 6p": 2, "Hg 5d": 1, "Tl 6s": 1, "Te 5s": 1, "the rest": 3}, "shares_within_0.3_eV_of_the_conduction_band_bottom_percent": {"Sb 5p": 48, "Te 5p": 22, "Te 5s": 3, "Tl 6p": 2, "Sb 5s": 1, "Hg 5d": 1, "the rest": 22}, "shares_of_the_highest_filled_state_percent": {"Te 5p": 80, "Sb 5s": 15, "Sb 5p": 2, "Tl 6p": 1, "the rest": 2}, "shares_of_the_lowest_empty_state_percent": {"Sb 5p": 52, "Te 5p": 18, "Te 5s": 2, "Sb 5s": 1, "Hg 5d": 1, "Tl 6p": 1, "the rest": 26}}, "ground_state": {"method": "r²SCAN+rVV10", "program": "our DFT code", "energy_above_hull_meV_per_atom": 19, "magnetic_order": "none"}, "notes_on_the_results": {"notes": ["Part of Tl 6p lies far down, among the s bands, which pull its lower mark down to −11.6 eV, and can pull its centre too, which comes out at −4.12 eV, so neither is given as a value.", "Part of Sb 5p lies far down, among the s bands, which pull its lower mark down to −9.4 eV, and can pull its centre too, which comes out at −3.81 eV, so neither is given as a value.", "These states are calculated without spin–orbit coupling, which would split Hg 5d, Sb 5p, Te 5p and Tl 6p, and could mix or swap the make-up of the band edges."]}, "run_times": {"this_property": ["Our DFT code, r²SCAN+rVV10 single point with density of states (12 atoms, 147 k-points, 845-point k-mesh for the density of states): 88 s on 16 vCPUs (Intel Xeon)."]}}